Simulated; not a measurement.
{"formula": "Sc2Mn3RhSi4", "space_group": "P-4m2", "property": "magnetic ground state among collinear orders", "method": {"name": "r²SCAN", "program": "dft", "known_error": "On metals of V to Ni other than oxides and halides in our tests, it told rightly whether a magnet has a net moment or is an antiferromagnet in 82 of 96, made strong magnets' net moments 14% too large on average, and gave moments to 13 of 22 that have no magnetic order. Its competing phases and elements may have used any of our builds. Put on one zero, their energies agreed within 0.13 meV per atom in nine of ten, but about one magnetic run in fifty ended in another state."}, "notes": ["The moments are spins alone, and a site's is that within a sphere whose radius is about 0.4 of its atom's shortest bond.", "A label such as Mn1 counts that element's sites, in the structure's order.", "Moments that are too large can reverse the polarisation's sign, as they do in iron.", "In our tests r²SCAN made most magnetic metals' net moments too large, a few by over half. A weak moment can be several times too large, and even a large one may not be real."], "caution": "Some of these results are doubtful; see the notes after them.", "structure": {"cell": {"a": 3.804, "c": 10.345}, "sites": [["Sc", "2g", 0, 0.5, 0.2462], ["Mn", "1a", 0, 0, 0], ["Mn", "1b", 0.5, 0.5, 0], ["Mn", "1c", 0.5, 0.5, 0.5], ["Rh", "1d", 0, 0, 0.5], ["Si", "2g", 0, 0.5, 0.6392], ["Si", "2g", 0, 0.5, 0.8649]], "relaxed_in": "r²SCAN", "starting_structure": "a calculated one, made by putting other elements into a structure from the Materials Project or the Crystallography Open Database and relaxing it with the learned potential PET-OMat"}, "values": {"magnetic_order": "ferrimagnetic", "kind_of_order_is_decided_in_this_method": true, "net_moment_μB_per_formula_unit": 1.4, "magnetisation_T": 0.11, "site_moments_μB": {"Sc": -0.06, "Mn1": 2.35, "Mn2": 2.28, "Mn3": -2.95, "Rh": -0.09, "Si1": 0.06, "Si2": -0.08}, "spin_polarisation_at_fermi_level_percent": -21, "list_of_orders": [{"order": "the ground state's order (spins opposed in none of the Mn1–Mn2 pairs at 2.69 Å and all of the Mn2–Mn3 pairs at 5.17 Å)", "energy_meV_per_magnetic_atom": -5.5}, {"order": "parallel spins", "energy_meV_per_magnetic_atom": 0}, {"order": "spins opposed in none of the Mn1–Mn2 pairs at 2.69 Å and half of the Mn2–Mn3 pairs at 5.17 Å", "energy_meV_per_magnetic_atom": 2.6}, {"order": "spins opposed in all of the Mn1–Mn2 pairs at 2.69 Å and all of the Mn2–Mn3 pairs at 5.17 Å", "energy_meV_per_magnetic_atom": 72}]}, "ground_state": {"method": "r²SCAN", "program": "dft", "energy_above_hull_meV_per_atom": 25}, "notes_on_the_results": {"notes": ["By their coarse meshes of k-points, the list's energies can be several meV off.", "The polarisation is averaged over about 0.1 eV, and is negative since it favours the minority spin.", "Spins are parallel out to 3.80 Å, and opposed in all of the Mn2–Mn3 pairs at 5.17 Å and in none of the Mn1–Mn1 pairs at 5.38 Å.", "This is the lowest state found from 19 collinear starts. The list's distances and energies, per Mn, are from rougher runs with fewer k-points, on the structure relaxed from parallel spins. With the two compared states relaxed and with the full k-points, this state lies 4.3 meV per Mn below parallel spins. The list leaves out further states, from +21 up."]}}